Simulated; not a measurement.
{"formula": "Ca6MnN5", "space_group": "P6_3/mcm", "property": "refractive index and optical absorption", "method": {"name": "r²SCAN by independent particles, moved to HSE06's gap, without excitons, local fields, phonons or spin–orbit coupling", "program": "dft", "known_error": "We have no test on magnets, and in our tests on 54 other crystals with direct gaps over 1.2 eV, it missed the refractive index measured below the gap by 3% on average."}, "notes": ["In a magnet one shift for all transitions is crude, and those within an ion's own shell, which colour many such crystals, are missing.", "The onsets share the error of HSE06's gap. In our tests on 44 magnetic insulators of 3d metals, HSE06 missed the measured gap, mostly an edge of absorption, by 0.7 eV on average, and was usually too wide.", "The remaining notes are on the crystal's structure and ground state.", "r²SCAN can choose the wrong magnetic order, or give one to a crystal that really has none."], "caution": "Some of these results are doubtful; see the notes after them.", "structure": {"cell": {"a": 6.193, "c": 12.26}, "sites": [["Ca", "12k", 0.396, 0, 0.1189], ["Mn", "2a", 0, 0, 0.25], ["N", "4d", "1/3", "2/3", 0], ["N", "6g", 0.7142, 0, 0.25]], "relaxed_in": "r²SCAN", "starting_structure": "a calculated one from the Materials Project"}, "values": {"refractive_index_at_long_wavelengths": 2.3, "electronic_permittivity": 5.27, "refractive_index_at_589_nm": 2.49, "refractive_index_at_589_nm_by_polarisation": {"across c": 2.44, "along c": 2.58}, "birefringence_at_long_wavelengths": 0.031, "birefringence_at_589_nm": 0.146, "abbe_number": null, "onset_of_direct_absorption_at_1_per_μm_eV": 2.58, "onset_above_band_gap_eV": 0.2, "onset_of_direct_absorption_at_10_per_μm_eV": 2.98, "direct_absorption_at_589_nm_per_μm": 0, "efficiency_of_an_ideal_solar_cell_0.5_μm_thick_by_direct_absorption_percent": 11.4}, "ground_state": {"method": "r²SCAN", "program": "dft", "energy_above_hull_meV_per_atom": 0, "magnetic_order": "antiferromagnetic"}, "notes_on_the_results": {"notes": ["Every transition is moved up by 1.06 eV, which makes the least direct gap 2.38 eV, as in HSE06. That is also its band gap.", "The transition across r²SCAN's least direct gap is forbidden or nearly so: its Kane energy 2|p|²/m is under 0.01 eV. The first transition at that point whose mean Kane energy is 1 eV or more lies 0.60 eV higher.", "Some polarisation reaches 1 per μm at 2.44 eV, and at 2.62 eV all of them do, a spread of 0.18 eV. By axis, it is first reached at 2.60 eV across c and 2.44 eV along c. In between, the strongest absorption falls back to 1.3 per μm, at 2.50 eV.", "Up to 9 eV, the mean ε₂, smoothed, has peaks of 4.5 at 3.1 eV, 5.8 at 4.2 eV, 5.6 at 5.5 eV and 7.6 at 6.3 eV.", "The mean index rises by 0.2477 from 656 to 486 nm, for an Abbe number of 6.0, which doesn't count, since the crystal absorbs at or near those wavelengths.", "Sunlight (AM1.5G) offers 7.7 mA/cm² above the band gap of 2.38 eV, of which a film 500 nm thick on a mirror, with no reflection at its front, absorbs 5.9. With only the radiative loss of a perfect absorber with that gap, a film's efficiency would be 11.4%.", "The order of its spins splits polarisations that the given structure makes alike, so the spread of the onsets is unsure, and the birefringence may owe something to that order.", "The remaining notes are on the crystal's structure and ground state.", "Without a U, the gap in r²SCAN of a compound with moments on an open d shell can be several times too narrow."]}, "run_times": {"this_property": ["HSE06 single point (48 atoms, 8 k-points, spin-polarised): 34 s on 32 vCPUs (AMD EPYC).", "r²SCAN single point with independent-particle optics, 2 runs (48 atoms, 54 k-points, spin-polarised): 64 s (1 k-point for the optics, 204 empty bands) and 74 min (303 empty bands) on 16 vCPUs (AMD EPYC).", "Together these used 20 vCPU-hours."]}}